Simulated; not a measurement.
{"formula": "LaYSb", "space_group": "P4/nmm", "property": "relaxed structure and formation energy", "method": {"name": "r²SCAN+rVV10", "program": "dft", "known_error": "On compounds with a large volume per atom in our tests, it missed measured formation enthalpies by 0.06 eV per atom and volumes by 1.7% on average. Its competing phases and elements may have used any of our builds. Put on one zero, their energies agreed within 0.13 meV per atom in nine of ten, but about one magnetic run in fifty ended in another state."}, "notes": ["A learned potential took the relaxation's first steps, and DFT finished it. No distortion of lower symmetry was looked for, except any that an order of spins or orbitals brings, so the crystal may be unstable against one.", "The values with spin–orbit coupling rest on a further run, with no atom moved and the spins started along c. All the others leave it out.", "The hull is built from a list of measured and predicted phases of these elements, in the same method. Most of those were relaxed by a learned potential and then loosely by DFT, which in a few left the potential's cell as it was.", "In our tests the cohesive energies of 22 transition metals missed by 0.4 eV per atom on average, and a compound carries its elements' errors in proportion.", "The states at the Fermi level are averaged over about 0.1 eV.", "The formation energy is relative to double hcp La, hcp Y (ferromagnetic in r²SCAN+rVV10, unlike the real metal; the moments lower that metal by about 40 meV per Y atom) and rhombohedral Sb."], "caution": "Some of these results are doubtful; see the notes after them.", "values": {"formation_energy_eV_per_atom": -1.038, "energy_above_hull_meV_per_atom": 4, "cohesive_energy_eV_per_atom": 4.83, "band_gap_eV": 0.0, "states_at_fermi_level_per_eV_per_atom": 0.74, "unenhanced_sommerfeld_coefficient_mJ_per_K2_per_mol_of_atoms": 1.75, "density_g_per_cm3": 6.23, "volume_Å3_per_atom": 31.07, "magnetic_order": "ferrimagnetic", "kind_of_order_is_decided_in_this_method": false, "net_moment_μB_per_formula_unit": 0.18, "formation_energy_with_spin_orbit_eV_per_atom": -1.04, "band_gap_with_spin_orbit_eV": 0.0, "states_at_fermi_level_with_spin_orbit_per_eV_per_atom": 0.75, "dimensions_of_bonding": 3, "is_polar": false, "nearest_neighbours_Å": {"Y–Y": 3.24, "Y–Sb": 3.26, "La–Sb": 3.35}, "neighbours": {"La": "5 Sb (4 at 3.35 and 1 at 3.40 Å), 4 Y at 3.90 Å and 4 La at 4.13 Å", "Y": "4 Y at 3.24 Å, 4 Sb at 3.26 Å and 4 La at 3.90 Å [distorted cuboctahedron]", "Sb": "4 Y at 3.26 Å and 5 La (4 at 3.35 and 1 at 3.40 Å)"}, "lowest_mixture_of_other_formulas": [{"formula": "La2Sb", "space_group": "I4/mmm", "share_of_atoms": 0.5, "formation_energy_eV_per_atom": -1.091, "structure_is_from": "the Materials Project"}, {"formula": "Y5Sb3", "space_group": "P6_3/mcm", "share_of_atoms": 0.444, "formation_energy_eV_per_atom": -1.117, "structure_is_from": "the Materials Project"}, {"formula": "Y", "share_of_atoms": 0.056}], "energy_above_that_mixture_meV_per_atom": 4}, "structure": {"origin_choice": 2, "cell": {"a": 4.583, "c": 8.878}, "sites": [["La", "2c", 0.25, 0.25, 0.3559], ["Y", "2a", 0.75, 0.25, 0], ["Sb", "2c", 0.25, 0.25, 0.7392]], "relaxed_in": "r²SCAN+rVV10", "before_relaxation": {"source": "a calculated one from the Alexandria database", "space_group": "P4/nmm", "origin_choice": 2, "cell": {"a": 4.61, "c": 8.855}, "sites": [["La", "2c", 0.25, 0.25, 0.3523], ["Y", "2a", 0.75, 0.25, 0], ["Sb", "2c", 0.25, 0.25, 0.734]]}}, "notes_on_the_results": {"notes": ["Another structure of this formula, one built by analogy with a form of LaScSb, in space group I4/mmm, lies 2 meV per atom below the crystal, which counts as a tie, and has nearly the same volume.", "The magnetic order is undecided, since the lowest states are too close to rank with confidence. DFT often gives a metal weak moments that the real one lacks, so this one's may not be real."]}, "run_times": {"relaxation_and_ground_state": ["The learned potential PET-MAD, first guess at the structure, which DFT may not use (6 atoms): 11 s on 4 vCPUs (AMD EPYC).", "r²SCAN+rVV10 single point, 10 runs (6 atoms): from 6 s (216 k-points, light settings) to 25 s (486 k-points, spin-polarised) on 4 vCPUs (AMD EPYC), summing to 2.4 min.", "r²SCAN+rVV10 single point, 8 runs (12 atoms, spin-polarised, light settings): from 10 s to 29 s (both of those: 144 k-points) on 16 vCPUs, summing to 2.4 min.", "r²SCAN+rVV10 relaxation, 2 runs (6 atoms, spin-polarised, 5 steps): 11 s (192 k-points) and 11 s (486 k-points) on 16 vCPUs (AMD EPYC).", "r²SCAN+rVV10 single point with band energies (6 atoms, 486 k-points, bands at 126 k-points, spin-polarised): 17 s on 16 vCPUs (AMD EPYC).", "r²SCAN+rVV10 single point with density of states (6 atoms, 128 k-points, 1,024-point k-mesh for the density of states, spin-polarised): 15 s on 16 vCPUs (Intel Xeon).", "r²SCAN+rVV10+SOC single point with density of states (6 atoms, 128 k-points, 1,024-point k-mesh for the density of states): 28 s on 16 vCPUs (AMD EPYC).", "Together these used 70 vCPU-minutes."]}}